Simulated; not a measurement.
{"formula": "Ga13Sn3", "space_group": "Amm2", "property": "orbital make-up of the electronic states", "method": {"name": "r²SCAN, with Löwdin's projections of the states", "program": "our DFT code", "known_error": "In our tests on 61 crystals, our DFT code and VASP agreed within 0.05 eV on a centre and 1 point on a share nine times in ten, but another choice of orbitals often changes a share by 10 to 60% of itself, and typically moves a centre by 0.1 eV, or by 0.3 for an early metal's d and 0.7 for a metal's p."}, "notes": ["Our DFT code projects the states on free atoms' orbitals, made orthogonal by Löwdin's method, and our own script averages over energy, so counts and shares are approximate.", "A shell's centre is the mean energy of the middle 80% of its filled states, over all its element's atoms, and its marks are the means around their 10% and 90% points. Its count includes its share of the bonds, so a formally empty shell has one too.", "Energies are from the Fermi level, and states are counted down to −17 eV. A shell may have gaps between its marks, so its centre is a mean and needn't be a level. Weight in a distant band can pull a mark far out, and the centre too.", "Densities of states are of both spins, and are converged to about 5%, except beside narrow peaks and in dips. Those at the Fermi level are averaged over about 0.1 eV, so beside a steep edge they take in its tail.", "The rest of the states lies in shells that aren't named, such as most elements' outer s, or in no orbital, as between the atoms.", "These states are calculated without spin–orbit coupling, which would split Sn 5p.", "The remaining notes are on the crystal's structure and ground state.", "r²SCAN puts grey tin, the reference for Sn, about 0.1 eV per atom too far below white tin, the metal (against the real difference in Mehl et al., arXiv:2010.07168). So a metal's formation energy can be about 0.1 eV too high for each Sn atom, as our fit to measured intermetallics also finds, with a wide scatter. That changes its energy above the hull only where elemental Sn is a competing phase."], "caution": "The crystal's structure or ground state is in some doubt; see the notes after the results.", "structure": {"cell": {"a": 7.664, "b": 7.587, "c": 11.152}, "sites": [["Ga", "2a", 0, 0, -0.0825], ["Ga", "2a", 0, 0, 0.4329], ["Ga", "2b", 0.5, 0, 0.5], ["Ga", "4c", 0.2012, 0, 0.2342], ["Ga", "4d", 0, 0.2367, 0.1063], ["Ga", "4e", 0.5, 0.2196, 0.2608], ["Ga", "8f", 0.2602, 0.2515, 0.9379], ["Sn", "2b", 0.5, 0, 0.048], ["Sn", "4c", 0.2426, 0, 0.7114]], "relaxed_in": "r²SCAN", "starting_structure": "a calculated one from the Alexandria database"}, "values": {"filled_shells": {"Ga 4s": {"electrons_per_atom": 1.2, "centre_eV": -5.59, "lower_mark_eV": -10.0, "upper_mark_eV": -1.4}, "Ga 4p": {"electrons_per_atom": 1.9, "centre_eV": -4.11, "lower_mark_eV": -9.2, "upper_mark_eV": -0.6}, "Sn 5s": {"electrons_per_atom": 1.4, "centre_eV": -6.52, "lower_mark_eV": -10.1, "upper_mark_eV": -1.8}, "Sn 5p": {"electrons_per_atom": 2.2, "centre_eV": -3.29, "lower_mark_eV": -8.1, "upper_mark_eV": -0.6}}, "states_at_the_fermi_level_per_eV_per_atom": 0.39, "mean_states_per_eV_per_atom_in_ranges_from_the_fermi_level": {"−1.5 to 0 eV": 0.4, "−0.3 to 0 eV": 0.4, "0 to 0.3 eV": 0.4, "0 to 1.5 eV": 0.4}, "shares_at_the_fermi_level_percent": {"Ga 4p": 58, "Ga 4s": 19, "Sn 5p": 17, "Sn 5s": 4, "the rest": 2}, "states_at_the_fermi_level_per_eV_per_atom_of_its_element": {"Ga 4s": 0.091, "Ga 4p": 0.28, "Sn 5s": 0.077, "Sn 5p": 0.35}}, "ground_state": {"method": "r²SCAN", "program": "our DFT code", "energy_above_hull_meV_per_atom": 143, "magnetic_order": "none"}, "notes_on_the_results": {"notes": ["Within 1.5 eV of the Fermi level the density of states, per eV and atom and averaged over about 0.1 eV, is highest (0.44) at −0.30 eV. Within 1.5 eV of the Fermi level it is lowest (0.37) at +1.25 eV.", "The remaining notes are on the crystal's structure and ground state.", "The crystal's relaxation moved far from the starting structure."]}, "run_times": {"this_property": ["Our DFT code, r²SCAN single point with density of states (16 atoms, 180 k-points, 1,089-point k-mesh for the density of states): 2.7 min on 16 vCPUs (Intel Xeon)."]}}